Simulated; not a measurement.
{"series": "Crystals of Li2 with 2 ligands bound by 2 N to 2 metal atoms", "what_changes": "the ligands, or the crystal's form", "about": "These values are gathered from the members' own records, and the series may have further members that aren't given here. A pair of members is compared in the methods that have both. The methods disagree on it if two put it in opposite orders, each by more than any stated margin, and it's otherwise too close to tell if one is within that margin. Signs are counted likewise. A percentage is null where the mean size is within the margin. Agreement between methods doesn't show that they're right.", "quantities": [{"quantity": "the static energy of sublimation, in kJ/mol", "methods_and_checks": ["Plane-wave PAW DFT in VASP 6.6.1, at 520 eV, without spin–orbit coupling. rev-vdW-DF2 relaxed the crystal, with its cell and in its starting symmetry unless a mode at Γ proved clearly unstable, and the free molecule. r²SCAN-D4, r²SCAN+rVV10 and, in all but the dearest crystals, PBE0-D4 are single points on those structures. The compound is taken to stay this crystal and to evaporate whole: melting, other crystal forms, the loss of a ligand and decomposition weren't calculated, so a value doesn't show that it can be sublimed. In a check against measurements, rev-vdW-DF2 met our marks for enthalpies and temperatures, but missed our mark for changes between like compounds. They're mostly halides, carbonyls, cyclopentadienyls and β-diketonates, with no amide or alkoxide. Some vibrations, single points and gases' shapes were redone after its first scores. On 69 measured crystals the enthalpy's mean error was 13% in rev-vdW-DF2, 13% in r²SCAN-D4, 19% in r²SCAN+rVV10 and 11% in PBE0-D4, with biases of +8%, +3%, +17% and +3%. Part of that is the measurements', as two of one compound differ by 13% on average, in the 39 that have several. In rev-vdW-DF2 the change between 92 like pairs was off by 14 kJ/mol (81% of its mean size), with the right sign in 40 of the 53 changes of 10 kJ/mol or more. On 29, the kelvins at which a measured pressure is reached were off by 8%, 12%, 8% and 12%, in that order of methods, and the pressures by a mean 1.0, 1.6, 1.0 and 1.7 powers of ten. For the 16 metal-organics, hypothetical packings included, log10 of the calculated pressure over the measured one averaged +1.2, +1.9, +0.1 and +2.4, and 9 M(acac)3's entropies of sublimation were 12 to 20% too high, which r²SCAN+rVV10's high enthalpies offset. Hypothetical packings were off by 24% in 25 enthalpies and 15% in 6 temperatures, in rev-vdW-DF2. The worst temperature, ZrBr4's, was off by -44%."], "members": [{"member": "Li2(C11H26N3)2 (C11H26N3 is CN(C)CCN(C)CC[N-]C(C)(C)C) in P2_1/c, COD 2212647", "rev-vdW-DF2": 135.9, "r²SCAN-D4": 118.1, "r²SCAN+rVV10": 141.0, "PBE0-D4": 107.2}, {"member": "Li2(C11H25N2Si)2 (C11H25N2Si is CC(C)[N-][Si](C)(C)CN1CCCCC1) in C2/c, COD 7017855", "rev-vdW-DF2": 155.9, "r²SCAN-D4": 138.6, "r²SCAN+rVV10": 162.2, "PBE0-D4": 126.7}, {"member": "Li2(C12H27N2Si)2 (C12H27N2Si is CC(C)(C)[N-][Si](C)(C)CN1CCCCC1) in P-1, COD 7017854", "rev-vdW-DF2": 149.6, "r²SCAN-D4": 128.7, "r²SCAN+rVV10": 152.1, "PBE0-D4": 120.3}, {"member": "Li2(C14H26N3Si)2 (C14H26N3Si is Cc1cc(C)n(C=C([N-][Si](C)(C)C)C(C)(C)C)n1) in C2/c, COD 7051593", "rev-vdW-DF2": 176.0, "r²SCAN-D4": 154.1, "r²SCAN+rVV10": 178.8, "PBE0-D4": 148.6}], "agreement": {"margin": 2.0, "all methods": {"on_each_member's_sign": {"agree": 4, "disagree": 0}, "on_each_pair's_order": {"agree": 6, "disagree": 0}}, "r²SCAN-D4 against rev-vdW-DF2": {"on_each_member's_sign": {"agree": 4, "disagree": 0}, "on_each_pair's_order": {"agree": 6, "disagree": 0}, "mean_difference": -19.5, "mean_absolute_difference_as_percent_of_the_mean_size": 12.6, "mean_absolute_difference_in_changes_between_members_as_percent_of_their_mean_size": 13.3}, "r²SCAN+rVV10 against rev-vdW-DF2": {"on_each_member's_sign": {"agree": 4, "disagree": 0}, "on_each_pair's_order": {"agree": 6, "disagree": 0}, "mean_difference": 4.17, "mean_absolute_difference_as_percent_of_the_mean_size": 2.7, "mean_absolute_difference_in_changes_between_members_as_percent_of_their_mean_size": 10.8}, "PBE0-D4 against rev-vdW-DF2": {"on_each_member's_sign": {"agree": 4, "disagree": 0}, "on_each_pair's_order": {"agree": 6, "disagree": 0}, "mean_difference": -28.7, "mean_absolute_difference_as_percent_of_the_mean_size": 18.6, "mean_absolute_difference_in_changes_between_members_as_percent_of_their_mean_size": 4.9}}}]}